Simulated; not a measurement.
{"formula": "K2TiSnCl8", "space_group": "P2/m", "property": "orbital make-up of the electronic states", "method": {"name": "r²SCAN+rVV10, with Löwdin's projections of the states", "program": "our DFT code", "known_error": "In our tests on 61 crystals, our DFT code and VASP agreed within 0.05 eV on a centre and 1 point on a share nine times in ten, but another choice of orbitals often changes a share by 10 to 60% of itself, and typically moves a centre by 0.1 eV, or by 0.3 for an early metal's d and 0.7 for a metal's p."}, "notes": ["Our DFT code projects the states on free atoms' orbitals, made orthogonal by Löwdin's method, and our own script averages over energy, so counts and shares are approximate.", "A shell's centre is the mean energy of the middle 80% of its filled states, over all its element's atoms, and its marks are the means around their 10% and 90% points. Its count includes its share of the bonds, so a formally empty shell has one too.", "Energies are from the valence-band top, and states are counted down to −17 eV. A shell may have gaps between its marks, so its centre is a mean and needn't be a level. Weight in a distant band can pull a mark far out, and the centre too.", "The shares of the highest filled and the lowest empty state are means over any states that are degenerate with them. Those within 0.3 eV can differ, since a flatter band nearby can outweigh that state.", "The rest of the states lies in shells that aren't named, such as most elements' outer s, or in no orbital, as between the atoms. Most metals' empty p shells aren't projected on, so their neighbours' counts and shares take in part of that weight.", "These states are calculated without spin–orbit coupling, which would split Sn 5p."], "caution": "The crystal's structure or ground state is in some doubt; see the notes after the results.", "values": {"filled_shells": {"K 3p": {"electrons_per_atom": 6.0, "centre_eV": -12.78, "lower_mark_eV": -12.9, "upper_mark_eV": -12.7}, "Ti 3d": {"electrons_per_atom": 2.4, "centre_eV": null, "lower_mark_eV": null, "upper_mark_eV": -1.8}, "Sn 5s": {"electrons_per_atom": 1.9, "centre_eV": -4.88, "lower_mark_eV": -8.0, "upper_mark_eV": -0.3}, "Sn 5p": {"electrons_per_atom": 1.3, "centre_eV": null, "lower_mark_eV": null, "upper_mark_eV": -2.8}, "Cl 3p": {"electrons_per_atom": 5.5, "centre_eV": -2.96, "lower_mark_eV": -4.6, "upper_mark_eV": -1.7}}, "shares_within_0.3_eV_of_the_valence_band_top_percent": {"Cl 3p": 60, "Sn 5s": 31, "Ti 3d": 5, "the rest": 3}, "shares_within_0.3_eV_of_the_conduction_band_bottom_percent": {"Ti 3d": 80, "Cl 3p": 15, "Sn 5p": 1, "Sn 5s": 1, "the rest": 2}, "shares_of_the_highest_filled_state_percent": {"Cl 3p": 65, "Sn 5s": 33, "the rest": 2}, "shares_of_the_lowest_empty_state_percent": {"Ti 3d": 86, "Cl 3p": 7, "Sn 5p": 5, "the rest": 2}}, "structure": {"cell": {"a": 5.913, "b": 8.126, "c": 7.225, "beta": 88.82}, "sites": [["K", "2i", 0, 0.2398, 0], ["Ti", "1g", 0.5, 0, 0.5], ["Sn", "1h", 0.5, 0.5, 0.5], ["Cl", "2m", 0.3048, 0, 0.2226], ["Cl", "2n", 0.2579, 0.5, 0.193], ["Cl", "4o", 0.2599, 0.2101, 0.6186]], "relaxed_in": "r²SCAN+rVV10", "starting_structure": "a calculated one from the Alexandria database"}, "ground_state": {"method": "r²SCAN+rVV10", "program": "our DFT code", "energy_above_hull_meV_per_atom": 104, "magnetic_order": "none"}, "notes_on_the_results": {"notes": ["Part of Ti 3d lies far down, among the s bands, which pull its lower mark down to −9.2 eV, and can pull its centre too, which comes out at −4.10 eV, so neither is given as a value.", "Part of Sn 5p lies far down, among the s bands, which pull its lower mark down to −15.2 eV, and can pull its centre too, which comes out at −5.59 eV, so neither is given as a value.", "The highest energy at which K 3p holds most of the states is −12.63 eV, and the next band begins 5.80 eV above that.", "The remaining notes are on the crystal's structure and ground state.", "At its size, the gap in r²SCAN+rVV10 is typically 20 to 40% too narrow, by our tests, and can be under half the real one."]}, "run_times": {"this_property": ["Our DFT code, r²SCAN+rVV10 single point with density of states (12 atoms, 80 k-points, 560-point k-mesh for the density of states): 51 s on 16 vCPUs (Intel Xeon)."]}}